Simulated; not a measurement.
{"formula": "FrLiTe", "space_group": "P4/nmm", "property": "refractive index and optical absorption", "method": {"name": "r²SCAN+rVV10 by independent particles, moved to HSE06's gap, without excitons, local fields, phonons or spin–orbit coupling", "program": "dft", "known_error": "In our tests on 54 crystals with direct gaps over 1.2 eV, it missed the refractive index measured below the gap by 3% on average, while Abbe numbers were about a quarter too high, and absorption near the edge was often only half the measured."}, "notes": ["If p, d or f levels of Te form a band edge, spin–orbit coupling mixes them, which can shrink the spread between polarisations.", "The onsets share the error of HSE06's gap. In our tests on 150 semiconductors to which it gave 1 to 4 eV, HSE06 missed the measured gap by 0.3 eV on average, and was up to about 1 eV too narrow in ionic ones.", "The remaining notes are on the crystal's structure and ground state.", "Nearly all the compounds of Fr from which the hull is built are copies of like elements' compounds, so a missing competing phase is likelier than usual.", "The gap in r²SCAN+rVV10 is typically 20 to 30% too narrow, by our tests.", "With spin–orbit coupling a gap in r²SCAN+rVV10 is usually too narrow, so it needn't be nearer the real one than the gap without."], "caution": "Some of these results are doubtful; see the notes after them.", "structure": {"origin_choice": 2, "cell": {"a": 5.036, "c": 8.423}, "sites": [["Fr", "2c", 0.25, 0.25, 0.3466], ["Li", "2a", 0.75, 0.25, 0], ["Te", "2c", 0.25, 0.25, 0.8303]], "relaxed_in": "r²SCAN+rVV10", "starting_structure": "a guess, made by putting other elements into another crystal's structure, with its cell estimated from like compounds, by learned potentials and a fit to DFT's volumes"}, "values": {"refractive_index_at_long_wavelengths": 2.21, "electronic_permittivity": 4.87, "refractive_index_at_589_nm": 2.37, "refractive_index_at_589_nm_by_polarisation": {"across c": 2.38, "along c": 2.34}, "birefringence_at_long_wavelengths": 0.024, "birefringence_at_589_nm": 0.04, "abbe_number": null, "onset_of_direct_absorption_at_1_per_μm_eV": 2.79, "onset_above_band_gap_eV": 0.13, "onset_of_direct_absorption_at_10_per_μm_eV": 3.42, "direct_absorption_at_589_nm_per_μm": 0, "efficiency_of_an_ideal_solar_cell_0.5_μm_thick_by_direct_absorption_percent": 7.0}, "ground_state": {"method": "r²SCAN+rVV10", "program": "dft", "energy_above_hull_meV_per_atom": 0, "magnetic_order": "none"}, "notes_on_the_results": {"notes": ["Every transition is moved up by 0.27 eV, which makes the least direct gap 2.75 eV, as in HSE06. The band gap in HSE06 is 2.66 eV, and without phonons nothing is absorbed between the two.", "The transition across r²SCAN+rVV10's least direct gap, at Γ, is allowed: its Kane energy 2|p|²/m is 5.19 eV, as a mean over polarisations (7.8 across c and 0.00 along c). That is summed over the 2 transitions within about 0.03 eV of the lowest.", "Some polarisation reaches 1 per μm at 2.77 eV, and at 3.00 eV all of them do, a spread of 0.23 eV. By axis, it is first reached at 2.77 eV across c and 3.00 eV along c.", "Up to 10 eV, the mean ε₂, smoothed by 0.1 eV, has peaks of 5.6 at 4.3 eV and 11 at 5.3 eV.", "The mean index rises by 0.1589 from 656 to 486 nm, for an Abbe number of 8.6, which doesn't count, since the crystal absorbs at or near those wavelengths.", "Sunlight (AM1.5G) offers 4.4 mA/cm² above the band gap of 2.66 eV, of which a film 500 nm thick on a mirror, with no reflection at its front, absorbs 3.2 by direct transitions. With only the radiative loss of a perfect absorber with that gap, a film's efficiency would be 7.0%.", "Spin–orbit coupling, which is left out, narrows the least direct gap by 0.31 eV, and may move the onsets by as much. A solar cell's efficiency could be far from this one."]}, "run_times": {"this_property": ["HSE06 single point with band energies (6 atoms, 75 k-points, bands at 4 k-points): 18 s on 16 vCPUs (Intel Xeon).", "r²SCAN+rVV10 single point with independent-particle optics, 2 runs (6 atoms, 72 k-points): 52 s (1 k-point for the optics, 13 empty bands) and 2.1 min (37 empty bands, k·p interpolation between the k-points) on 4 vCPUs (Intel Xeon).", "Together these used 17 vCPU-minutes."]}}